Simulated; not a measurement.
{"formula": "Ce5C2Br9", "space_group": "Pnma", "property": "a calculation that gave no result", "of": {"calculation": "small strains"}, "method": {"name": "small strains, for the crystal as relaxed in r²SCAN+U (U = 1 eV on Ce)", "program": "The DFT code for the ground state"}, "notes": ["The remaining notes are on the crystal's structure and ground state.", "In our tests on UO₂, CeO₂ and CeF₃, the gap in r²SCAN+U was about 1 to 3 eV too narrow (against the measured gaps in Chen and Kaltsoyannis, J. Phys. Chem. C 126, 11426, 2022; Lukens et al., Chemical Science, 2023; and Itoh et al., Journal of Luminescence, 2009).", "r²SCAN+U can choose the wrong magnetic order, or give one to a crystal that really has none."], "caution": "The crystal's structure or ground state is in some doubt; see the notes after the results.", "structure": {"cell": {"a": 11.31, "b": 9.929, "c": 16.673}, "sites": [["Ce", "4c", 0.0376, 0.25, 0.0648], ["Ce", "4c", 0.069, 0.25, 0.8416], ["Ce", "4c", 0.366, 0.25, 0.1455], ["Ce", "8d", 0.1918, 0.5468, 0.4484], ["C", "4c", 0.1793, 0.25, 0.9561], ["C", "4c", 0.2553, 0.25, 0.0269], ["Br", "4c", 0.1183, 0.25, 0.4365], ["Br", "4c", 0.1341, 0.25, 0.2262], ["Br", "4c", 0.3399, 0.25, 0.7907], ["Br", "8d", 0.0688, 0.0359, 0.6085], ["Br", "8d", 0.1149, 0.5726, 0.0594], ["Br", "8d", 0.1311, 0.5508, 0.8233]], "relaxed_in": "r²SCAN+U (U = 1 eV on Ce)", "starting_structure": "a measured one from the Crystallography Open Database"}, "ground_state": {"method": "r²SCAN+U", "program": "dft", "energy_above_hull_meV_per_atom": 0, "magnetic_order": "ferrimagnetic", "kind_of_order_is_decided_in_this_method": false}, "notes_on_the_results": {"notes": ["A strained cell's calculation didn't finish.", "The remaining notes are on the crystal's structure and ground state.", "Two compounds that might be among its lowest competing phases, Ce₅C₂Br₈ (structure by analogy, space group P-1, with 60 atoms in its primitive cell) and Ce₁₂C₆Br₁₇ (structure by analogy, space group C2/c, with 70 atoms in its primitive cell), went uncalculated, so the energy above the hull may be too low.", "The magnetic order is undecided, since the runs disagree on how the lowest states rank. Its opposed Ce moments are equal, as in an antiferromagnet, and it counts as ferrimagnetic only because no symmetry relates their sites."]}, "run_times": {"this_calculation": ["r²SCAN+U relaxation in a fixed cell for the elastic constants, with its SCF unconverged, 2 runs (64 atoms, 12 k-points, spin-polarised): 20 to 24 min each on 16 vCPUs (AMD EPYC).", "r²SCAN+U relaxation in a fixed cell for the elastic constants, unfinished (64 atoms, 12 k-points, spin-polarised): 5.0 h on 32 vCPUs (Intel Xeon).", "Together these used 172 vCPU-hours."]}}